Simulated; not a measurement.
{"formula": "CoAs3", "space_group": "Im-3", "property": "relaxed structure and ground state", "method": {"name": "vdW-DF2", "program": "VASP 6.6.1", "in_general": "The crystal is relaxed with density functional theory in VASP, a plane-wave PAW code, using vdW-DF2, a nonlocal van der Waals functional, with spin. DFT starts from a learned potential's guess (PET-MAD or PET-OMat) where that lies near the starting structure, and from the starting structure too where the guess goes far. A few collinear magnetic orders are tried wherever a moment survives, and the relaxation keeps the starting symmetry unless such an order lowers it. All this is at 0 K, for perfectly ordered crystals, without zero-point energy, spin–orbit coupling or a Hubbard U. VASP gives the energies, forces and stresses, and our own optimiser moves the atoms and the cell, with the stress corrected for the finite cutoff."}, "structure": {"cell": {"a": 8.582}, "sites": [["Co", "8c", 0.25, 0.25, 0.25], ["As", "24g", 0, 0.15, 0.3411]], "relaxed_in": "vdW-DF2", "starting_structure": "a measured one from the Crystallography Open Database", "before_relaxation": {"space_group": "Im-3", "cell": {"a": 8.195}, "sites": [["Co", "8c", 0.25, 0.25, 0.25], ["As", "24g", 0, 0.1503, 0.3431]]}}, "values": {"volume_Å3_per_atom": 19.76, "density_g_per_cm3": 5.96, "formation_energy_eV_per_atom": -0.118, "band_gap_eV": 0.0, "magnetic_order": "none"}, "measured": ["Measured at an unlisted temperature: a = 8.195 Å (Mandel and Donohue, Acta Crystallographica B 27, 2288, 1971; COD 2106188). The relaxed volume is 14.8% larger. In the measured cell, the relaxed fractional coordinates put every atom within 0.02 Å of its measured place."], "notes_on_the_results": {"notes": ["Relaxed CoAs₃: space group Im-3, 16 atoms in the primitive cell, 19.76 Å³ per atom, 5.96 g/cm³", "Neighbours: Co has 6 As at 2.44 Å [CoAs₆ octahedron, angles 85 to 95°]. As has 2 Co at 2.44 Å and 2 As at 2.57 and 2.73 Å.", "Formation energy: −0.118 eV per atom, from ferromagnetic hcp Co (space group P6_3/mmc) and grey As (space group R-3m).", "Magnetism: no moments. No lower state came from starting with parallel spins.", "Band gap (vdW-DF2): none, or under 0.05 eV, as the valence and conduction bands touch or nearly do. The density of states at the Fermi level, averaged over about 0.1 eV, is under 0.02 per eV per atom."]}, "run_times": {"this_calculation": ["VASP, vdW-DF2 single point, 5 runs (16 atoms): from 47 s (5×5×5 k-mesh, light settings) to 2.7 min (6×6×6 k-mesh) on 32 vCPUs, summing to 9.3 min.", "The learned potential PET-OMat, finite-difference Hessian to precondition DFT's relaxation (16 atoms): 8 s on 4 vCPUs (AMD EPYC).", "VASP, vdW-DF2 relaxation (16 atoms, 4×4×4 k-mesh, 4 steps): 4.4 min on 32 vCPUs (AMD EPYC).", "VASP, vdW-DF2 single point with band energies (16 atoms, 6×6×6 k-mesh, bands at 135 k-points): 12 min on 32 vCPUs (Intel Xeon).", "Together these used 14 vCPU-hours."]}}